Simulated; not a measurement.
{"what": "The least recoil energy that knocks SiBr off a surface, as in sputtering and in the ion step of plasma atomic layer etching", "surface": "Si(111), with one H on each top Si atom, then modified (H replaced by Br: 3 in the cell, or 2.6 per nm²)", "kick": "It's given to the group SiBr, led by its Si, along the outward normal. All its atoms get the same velocity, whereas a real collision usually hits one. Of a recoil of the Si alone, only 26% would be the motion of the group as a whole, so its threshold could be quite different.", "series": "Other records change the material, its ending, the modifier, its coverage, the kicked atoms or the angle.", "method": "Born–Oppenheimer molecular dynamics in plane-wave PAW DFT, with r²SCAN in VASP, a cutoff of 400 eV and no dipole correction. It has a shifted 2×2 mesh, Gaussian smearing of 0.08 eV, whose free energy it follows, and the PAW files Br, H and Si.", "search": "The kicked atoms are given one common velocity, and the rest start still, at 0 K. Velocity Verlet moves them on VASP's forces, with no thermostat and a time step that keeps each move under about 0.1 Å. As bonds stretch, the electrons are solved again from spin-polarised starts, and a lower state is taken. A trial near the threshold then goes back to about where that state became the lower. The energy that it still gains is added to the outward motion of the kicked atoms and their ligands. A trial ends once the leading atom has turned back, or has come clear, with whatever it carries, by 2.5 Å more than the covalent radii's sum and at least 4 Å, or by 0.8 Å less once it's over the whole slab and pulled by under 0.2 eV/Å. One that does neither in 1.6 ps or 700 steps, or that nears the slab's next image, counts as not leaving. One that is clear counts as leaving if it has energy to spare. That is its kinetic energy along the normal, less the binding that remains and the numerical drift of the total energy, of which a hot molecule, or one with atoms that weren't kicked, is charged only its rise's share. The binding comes from the slab and the fragment calculated apart, each neutral and as it stands. Kicks are tried until one that takes it off and one that doesn't lie within 6%. That assumes that a stronger kick never does less, which can fail where the atom runs into others or can take them with it. Where that seemed likely, a weaker kick was tried too.", "limits": "This is one site and one direction, and counts only the first flight. What leaves is taken to be neutral, and the electrons stay in their lowest state that was found. Their total spin is free to change, which a real flight may be too quick for, and would then cost more. There are no vibrations, which would spread the threshold, and no spin–orbit coupling, which would lower it for a heavy open-shell atom. It isn't the ion energy at which sputtering begins, since an ion passes on only part of its energy, and that has to be turned outwards.", "check_against_measurements": "Three thresholds in r²SCAN were checked against electron-beam damage. A threshold's largest part is the energy to free an atom, which was checked by 24 elements' cohesive energies, without zero-point or spin–orbit terms. In r²SCAN those are a mean of 0.36 eV (6%) off, and the differences between elements 0.51 eV (25%), of which 94% have the right sign. The three thresholds meet the marks that were set beforehand, but those differences miss theirs, of 20%, so a comparison between elemental solids is rough. Si's own cohesive energy is 4.67 eV, 0.2% over its sublimation enthalpy at 298 K (CODATA, 1989). Its bonds to other elements weren't checked.", "slab": "Br₃H₁₅Si₅₄, over 115 Å². The slab was cut from the bulk crystal, with 3 bilayers and an H-capped back. The lowest bilayer and its H are held. The modified layer is the lowest, in r²SCAN+rVV10 in our DFT code, of those that learned potentials proposed after 7,163 trial structures. A plasma leaves a layer that is less ordered, and often thicker. Its lattice is r²SCAN+rVV10's, from our DFT code. Its free atoms were relaxed in r²SCAN in VASP, to a largest force of 0.04 eV/Å.", "threshold_in_r²SCAN": {"eV": 18.2, "between_eV": [17.73, 18.73], "found": "as the middle of those two kicks, to within 2.7%", "the_Si_leaves_just_above_it_as": "SiBr, so stretched that it may come apart", "ratio_to_the_frozen_removal_energy": 2.9}, "doubts": ["Some of these results are doubtful; see the notes after them."], "the_kicked_atoms": {"about": "In r²SCAN, before the kick. Bonds are judged by distance, up to 1.25 times the covalent radii's sum, but none is counted between a compound's cations, and only one for an H on a non-metal. Bader's charges scatter by about 0.1 e between like atoms, and divide a bond between the host's own atoms unreliably.", "kicked_mass_Da": 108.0, "depth_of_the_Si_under_the_highest_atom_Å": 2.25, "bonds_to_the_rest_Å": {"Si–Si": [2.35, 2.35, 2.35]}, "bonds_within_the_group_Å": {"Si–Br": [2.25]}, "Bader_charges_e": {"the_kicked_Si": 0.55, "the_whole_group": -0.11, "mean_of_the_atoms_that_hold_it": {"Si": 0.02}}, "the_slab's_gap_on_these_k_points_eV": 1.45}, "frozen_removal_energy": {"about": "The energy to take the kicked atoms far away with every atom frozen, theirs and the slab's, as single points on the r²SCAN structure. The slab and the free atoms are each neutral, and each the lowest that a few starting spins led to. The other methods start from r²SCAN's electronic states, and only rVV10 has long-range dispersion. Nothing relaxes, so it's more than a desorption energy.", "eV": {"r²SCAN": 6.3, "r²SCAN+rVV10": 6.56, "PBEsol": 6.13, "RPBE": 5.33, "HSE06": 6.42}, "the_methods": "agree that it costs energy", "spread_eV": 1.24, "spread_%_of_r²SCAN's": 19.6, "moments_in_r²SCAN_μB": {"free SiBr": 1, "the slab that is left": 0.0}, "note": "A level of the slab's is partly filled, by the smearing or at only some k-points, so its moment isn't an isolated vacancy's."}, "trials_in_r²SCAN": [{"kick_eV": 9.114, "outcome": "the Si turned back", "kicked_atoms_that_tore_off_the_Si": ["Br"], "after_fs": 87, "steps_calculated": 40, "highest_rise_of_the_group's_centre_Å": 2.37, "gained_by_changes_of_spin_state_eV": 0.01, "drift_of_the_total_energy_%_of_the_kick": 0.7}, {"kick_eV": 11.39, "outcome": "the Si turned back", "kicked_atoms_that_tore_off_the_Si": ["Br"], "after_fs": 78, "steps_calculated": 37, "highest_rise_of_the_group's_centre_Å": 2.54, "gained_by_changes_of_spin_state_eV": 0.04, "drift_of_the_total_energy_%_of_the_kick": 0.6}, {"kick_eV": 14.24, "outcome": "the Si turned back", "kicked_atoms_that_tore_off_the_Si": ["Br"], "others_that_flew_clear_and_were_taken_out": ["Br, with 6.56 eV along the normal"], "after_fs": 77, "steps_calculated": 43, "highest_rise_of_the_group's_centre_Å": 2.92, "gained_by_changes_of_spin_state_eV": 0.03, "drift_of_the_total_energy_%_of_the_kick": 0.5}, {"kick_eV": 17.73, "outcome": "the Si turned back", "kicked_atoms_that_tore_off_the_Si": ["Br"], "others_that_flew_clear_and_were_taken_out": ["Br, with 6.6 eV along the normal"], "after_fs": 181, "steps_calculated": 91, "highest_rise_of_the_group's_centre_Å": 4.02, "gained_by_changes_of_spin_state_eV": 0.02, "drift_of_the_total_energy_%_of_the_kick": 0.5}, {"kick_eV": 18.73, "outcome": "SiBr leaves, and is so stretched that it may come apart", "after_fs": 106, "steps_calculated": 58, "highest_rise_of_the_group's_centre_Å": 4.79, "kinetic_energy_along_the_normal_eV": 8.19, "binding_that_remains_eV": 0.13, "spare_eV": 7.97, "gained_by_changes_of_spin_state_eV": 0.03, "drift_of_the_total_energy_%_of_the_kick": 0.5}, {"kick_eV": 19.78, "outcome": "SiBr leaves", "after_fs": 94, "steps_calculated": 54, "highest_rise_of_the_group's_centre_Å": 4.53, "kinetic_energy_along_the_normal_eV": 9.98, "binding_that_remains_eV": 0.11, "spare_eV": 9.77, "gained_by_changes_of_spin_state_eV": 0.01, "drift_of_the_total_energy_%_of_the_kick": 0.5}, {"kick_eV": 22.07, "outcome": "SiBr leaves", "after_fs": 79, "steps_calculated": 62, "highest_rise_of_the_group's_centre_Å": 4.24, "kinetic_energy_along_the_normal_eV": 13.06, "binding_that_remains_eV": 0.12, "spare_eV": 12.85, "gained_by_changes_of_spin_state_eV": 0.04, "drift_of_the_total_energy_%_of_the_kick": 0.4}], "the_slowest_flight_that_left": {"about": "In r²SCAN, after the kick of 18.73 eV. The rise, the kinetic energy and the pull are along the normal, for the centre of mass of the kicked atoms with any ligands that hung on them, less any that have broken away. Their moment is that within the PAW spheres, which hold only part of it.", "columns": ["fs", "rise_Å", "kinetic_energy_eV", "the_cell's_potential_energy_eV", "pull_back_eV_per_Å", "moment_μB"], "rows": [[9.1, 0.52, 17.82, 0.88, 3.33, 0.0], [18.58, 1.04, 15.61, 2.74, 4.77, 0.0], [28.37, 1.54, 13.32, 4.5, 4.0, 0.0], [38.53, 2.02, 11.91, 5.71, 2.5, 0.22], [50.91, 2.58, 10.77, 6.84, 1.99, 0.14], [62.08, 3.06, 9.82, 7.9, 1.88, 0.15], [73.88, 3.54, 9.03, 9.01, 1.36, 0.18], [86.32, 4.03, 8.52, 9.88, 0.75, 0.18], [99.38, 4.54, 8.26, 10.29, 0.32, 0.14]], "hardest_pull_eV_per_Å": 4.82, "at_a_rise_of_Å": 1.13, "as_SiBr_comes_clear": {"angle_from_the_normal_deg": 0, "kinetic_energy_of_its_sideways_motion_eV": 0.0, "kinetic_energy_of_its_rotation_and_vibration_eV": 0.01, "kinetic_energy_of_the_slab_eV": 0.32, "largest_move_of_an_atom_of_the_slab_Å": 0.48}}, "tests_of_the_method": {"The frozen removal energy in r²SCAN on a Γ-centred 3×3 mesh": {"eV": 6.29, "difference_eV": 0.0, "difference_%": 0.0}, "The frozen removal energy in r²SCAN with harder or semicore PAW files at 600 eV": {"eV": 6.29, "difference_eV": 0.0, "difference_%": -0.1}}, "structure": {"about": "In Å, with atoms counted from 0.", "cell": [[11.531, 0.0, 0.0], [-5.766, 9.986, 0.0], [0.0, 0.0, 24.7]], "symbols": ["Si", "Si", "Si", "Si", "Si", "Si", "Si", "Si", "Si", "Si", "Si", "Si", "Si", "Si", "Si", "Si", "Si", "Si", "H", "H", "H", "H", "H", "H", "H", "H", "H", "Si", "Si", "Si", "Si", "Si", "Si", "Si", "Si", "Si", "Si", "Si", "Si", "Si", "Si", "Si", "Si", "Si", "Si", "Si", "Si", "Si", "Si", "Si", "Si", "Si", "Si", "Si", "Si", "Si", "Si", "Si", "Si", "Si", "Si", "Si", "Si", "H", "H", "H", "Br", "H", "Br", "H", "Br", "H"], "positions": [[1.922, 7.767, 3.496], [5.766, 1.11, 3.496], [3.844, 4.438, 3.496], [5.766, 7.767, 3.496], [9.609, 1.11, 3.496], [7.687, 4.438, 3.496], [-1.922, 7.767, 3.496], [1.922, 1.11, 3.496], [0.0, 4.438, 3.496], [0.0, 6.658, 4.28], [3.844, 0.0, 4.28], [1.922, 3.329, 4.28], [3.844, 6.658, 4.28], [7.687, 0.0, 4.28], [5.766, 3.329, 4.28], [-3.844, 6.658, 4.28], [0.0, 0.0, 4.28], [-1.922, 3.329, 4.28], [1.922, 7.767, 2.0], [5.766, 1.11, 2.0], [3.844, 4.438, 2.0], [5.766, 7.767, 2.0], [9.609, 1.11, 2.0], [7.687, 4.438, 2.0], [-1.922, 7.767, 2.0], [1.922, 1.11, 2.0], [0.0, 4.438, 2.0], [3.844, 6.659, 6.629], [7.685, 0.002, 6.629], [5.765, 3.329, 6.629], [-3.846, 6.659, 6.629], [-5.766, 9.986, 6.628], [-1.922, 3.331, 6.628], [-0.001, 6.658, 6.629], [3.844, 0.002, 6.628], [1.92, 3.331, 6.628], [1.923, 5.55, 7.414], [-0.001, 8.876, 7.414], [3.842, 2.221, 7.415], [5.765, 5.548, 7.415], [3.842, 8.878, 7.415], [7.688, 2.221, 7.415], [-1.924, 5.55, 7.414], [-3.843, 8.878, 7.415], [-0.001, 2.219, 7.415], [5.764, 5.536, 9.769], [3.831, 8.885, 9.768], [7.698, 2.228, 9.768], [-1.935, 5.556, 9.768], [-3.833, 8.885, 9.768], [-0.001, 2.207, 9.769], [1.932, 5.556, 9.768], [-0.001, 8.865, 9.768], [3.831, 2.228, 9.768], [3.843, 4.44, 10.552], [1.921, 7.769, 10.553], [5.765, 1.111, 10.485], [7.687, 4.44, 10.552], [5.765, 7.769, 10.486], [9.608, 1.111, 10.553], [-0.001, 4.44, 10.485], [-1.923, 7.769, 10.553], [1.921, 1.111, 10.553], [1.921, 1.111, 12.043], [-1.923, 7.769, 12.043], [7.687, 4.44, 12.043], [-0.001, 4.441, 12.738], [1.921, 7.769, 12.043], [5.765, 7.77, 12.738], [9.608, 1.111, 12.043], [5.765, 1.112, 12.738], [3.843, 4.44, 12.043]], "held_atoms": [0, 1, 2, 3, 4, 5, 6, 7, 8, 9, 10, 11, 12, 13, 14, 15, 16, 17, 18, 19, 20, 21, 22, 23, 24, 25, 26], "kicked_atoms": [56, 70], "direction_of_the_kick": [0, 0, 1], "moves_of_over_0.2_Å_by_the_end_of_the_trial_at_18.73_eV": {"Si 37": [0.0, 0.07, 0.34], "Si 38": [0.08, -0.05, 0.32], "Si 41": [-0.07, -0.04, 0.34], "Si 47": [-0.29, -0.12, 0.36], "Si 52": [-0.04, 0.31, 0.36], "Si 53": [0.25, -0.14, 0.34], "Si 56": [-0.08, 0.04, 3.68], "H 63": [-0.1, -0.15, 0.13], "H 67": [0.18, -0.05, 0.11], "H 69": [0.13, -0.14, 0.11], "Br 70": [0.01, 0.0, 5.18], "H 71": [0.07, 0.16, 0.12]}}, "notes_on_the_results": {"doubts": ["A kick of 9.114 eV already tears Br off the Si, which stays. So the kick that the Si needs doesn't show how strongly it's held."]}, "run_times": ["r²SCAN relaxation in VASP (72 atoms): 299 s on 32 vCPUs (AMD EPYC).", "single point in VASP (r²SCAN), 9 runs (70 to 72 atoms): 64 to 464 s each on 32 vCPUs (AMD EPYC, Intel Xeon).", "single points of a free atom or molecule in VASP, in several spin states (r²SCAN), 5 runs (2 atoms): 59 to 204 s each on 16 vCPUs (AMD EPYC).", "a leg of a r²SCAN trajectory in VASP, 14 runs (72 atoms): 571 to 5,858 s each on 32 vCPUs (AMD EPYC, Intel Xeon).", "single points in VASP (r²SCAN, r²SCAN+rVV10, PBEsol, RPBE), 2 runs (70 to 72 atoms): 140 to 172 s each on 32 vCPUs (AMD EPYC).", "single points of a free atom or molecule in VASP, in several spin states (r²SCAN, r²SCAN+rVV10, PBEsol, RPBE) (2 atoms): 97 s on 16 vCPUs (AMD EPYC).", "r²SCAN single point in VASP, with Bader's charges by critic2 (72 atoms): 149 s on 32 vCPUs (AMD EPYC).", "single points in VASP (r²SCAN, HSE06), 2 runs (70 to 72 atoms): 849 to 949 s each on 32 vCPUs (AMD EPYC).", "single points of a free atom or molecule in VASP, in several spin states (r²SCAN, HSE06) (2 atoms): 113 s on 16 vCPUs (AMD EPYC)."]}